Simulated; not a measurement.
{"material": "amorphous SiO₂/largely crystalline HfO₂ with an oxide layer of 50% Be and 50% Tm", "family": "dipole layers between amorphous silica and largely crystalline hafnia", "design": {"dopant": "Be", "codopant": "Tm", "share": 50}, "added_cations_1e14_per_cm2": {"Be": 3.63, "Tm": 3.63}, "method": "Learned potentials made this structure. NEP89 quenched the two films, and PET-MAD relaxed them, and then, with every mass set to 25 u, melted the middle of the stack at 5000 K, held it at 3200 K for 4.5 ps, cooled it to 1400 K in 9 ps and then to 100 K, and relaxed it. r²SCAN in our DFT code at 500 eV (PAW, Γ point, dipole correction) then relaxed it for up to 12 steps, towards 0.12 eV/Å. Atoms tagged 0 stayed where the potentials put them, and those tagged 2 moved as one body. The undoped stacks' and crystalline oxides' values were calculated beforehand in our DFT code, with the same PAW files. A threshold shift is the vacuum step of a blank, which is the same stack with a layer of HfO₂, less this stack's. The learned potential is poor for open 4f shells, so it melted Lu in place of Tm, and only the DFT relaxation tells the two apart. There Tm is trivalent, with its 4f electrons held in the core, so their levels are left out of the gap.", "check_against_measurements": "This method missed its check: for six elements, differences between mean shifts were 0.32 V off, where 0.25 was allowed and predicting no change gives 0.44. That supports a large change's direction, and not its size. The other quantities are unchecked. No measured shift was compared for Be. No measured shift was compared for Tm.", "limits": "There is no silicon channel, gate metal or fixed charge, and the layer was put at the interface by hand. The potentials have no explicit long-range electrostatics. PET-MAD's energies favour large dipoles more than r²SCAN's do, so it probably exaggerates differences between layers. The slab's free faces can set its gap. The melt's height is fixed by an assumed volume for each oxide, which the added thickness mostly repeats.", "note": "This is one small glass. Its step scatters from glass to glass by 0.6 to 1.2 V, depending on the layer, so only the mean of many is a prediction. A state's shares are as our DFT code divides it among the atoms, and another division would give other shares.", "caution": "Some of these results are doubtful; see the notes after them.", "zero_of_the_shifts": "The blank only adds HfO₂ to HfO₂, which should shift nothing, yet its vacuum step lies 0.26 ± 0.05 V from that of the stack with no layer, for an unknown cause. So the zero of these shifts is unsure by about that much, and those from the blank were mostly more negative than the measured ones. This layer's mean shift is negative from the blank and positive from the stack with no layer, so the calculation doesn't show which way it moves a threshold.", "threshold_shift_of_all_cells_V": {"mean": -0.06, "standard_error": 0.083, "cells": 127, "mean_from_the_stack_with_no_layer": 0.203}, "r2SCAN": {"vacuum_step_hafnia_less_silica_eV": -3.216, "slab_gap_eV": 3.192, "highest_filled_state_shares": {"Si": 0.03, "O": 0.95, "Hf": 0.0, "Be": 0.0, "Tm": 0.02}, "lowest_empty_state_shares": {"Si": 0.0, "O": 0.39, "Hf": 0.61, "Be": 0.0, "Tm": 0.0}, "threshold_shift_V": 1.611, "largest_force_left_eV_per_angstrom": 0.046, "dopants": {"Be": {"effective_coordination_number": 3.34, "oxygen_bond_angstrom": 1.581, "share_of_its_oxygens_on_Si": 0.09, "share_of_its_oxygens_on_Hf": 0.73}, "Tm": {"effective_coordination_number": 4.78, "oxygen_bond_angstrom": 2.167, "share_of_its_oxygens_on_Si": 0.5, "share_of_its_oxygens_on_Hf": 0.5}}, "Si_O_Si_bridges": 42, "oxygens_on_one_Si": 12, "O_O_bonds": 0}, "structure_from_the_learned_potentials": {"cell_angstrom": [10.5, 10.5, 29.0], "elements": "Si Si O O Si O O Si O Si Si Si O O O O Si Si O O O O Si O O O O O Si O Si O O O O O Si O Si O Si O O O O O O O O O Si O Si Si Si Si O Si O O O O O Si Si O O O O O O Si O Hf O Hf O O O O O O O O O Hf O Hf Hf O O O O O O Hf Hf O Hf Hf O O O O O O Hf Hf O Hf Hf Hf O O Hf O Hf O O Hf O Hf O O Hf Hf O Hf O O O O O O Hf O O O O Hf O Hf O O Be O Tm O Tm Be Be O O O O O Tm Be O O Tm O", "tags": "011000010001101000101101010110100101011010111000000101110001111011010101222121111121211212211212111121122221112122212222222212112221112211221111111111111111111111", "positions_angstrom": [[4.136, 7.156, 6.668], [5.954, 7.726, 12.095], [7.45, 2.444, 11.174], [8.192, 3.64, 8.986], [0.783, 10.255, 6.32], [3.46, 0.611, 9.352], [5.888, 6.121, 8.886], [2.387, 6.288, 14.637], [10.328, 5.417, 8.264], [1.398, 2.364, 6.813], [1.23, 7.497, 6.239], [5.546, 6.27, 14.947], [7.394, 7.591, 11.337], [1.045, 3.868, 6.389], [2.481, 2.754, 10.278], [9.166, 0.664, 9.185], [3.33, 0.616, 7.744], [4.938, 7.411, 9.283], [1.727, 4.902, 15.031], [4.761, 0.127, 7.205], [6.492, 4.325, 12.759], [3.944, 6.414, 15.059], [5.347, 4.935, 7.864], [3.197, 0.765, 12.002], [4.253, 4.158, 8.773], [3.64, 10.125, 14.962], [7.31, 9.97, 7.421], [1.282, 6.505, 10.304], [8.974, 7.908, 11.275], [4.71, 5.647, 6.548], [8.595, 3.363, 10.508], [0.608, 2.029, 8.194], [0.932, 1.259, 5.684], [1.075, 0.571, 10.382], [3.703, 7.352, 8.226], [3.199, 5.043, 11.16], [5.804, 9.42, 7.489], [4.909, 3.006, 11.031], [9.671, 5.318, 12.509], [8.168, 1.87, 7.039], [0.002, 1.465, 9.595], [9.794, 10.191, 6.916], [9.525, 0.786, 13.83], [6.036, 1.934, 13.328], [2.262, 6.657, 13.033], [0.265, 6.257, 5.795], [1.03, 7.616, 7.868], [5.348, 8.243, 6.421], [2.071, 10.156, 7.338], [5.714, 8.797, 8.993], [7.937, 3.423, 7.412], [10.037, 2.654, 10.563], [8.584, 0.428, 7.663], [2.585, 1.145, 10.607], [3.718, 3.789, 10.276], [1.851, 5.788, 11.671], [6.418, 3.913, 7.236], [10.377, 4.962, 6.702], [2.784, 7.264, 5.811], [4.827, 7.345, 10.918], [9.328, 9.373, 11.889], [8.752, 4.742, 11.318], [9.731, 6.913, 12.315], [0.256, 6.779, 9.033], [6.156, 2.953, 12.036], [0.696, 4.791, 12.257], [2.973, 2.084, 7.115], [9.531, 7.611, 9.745], [0.846, 8.879, 5.468], [9.114, 4.981, 14.008], [8.918, 4.305, 6.458], [9.788, 9.734, 13.426], [3.556, 0.336, 23.467], [10.176, 7.334, 22.004], [6.042, 2.085, 21.704], [8.923, 5.557, 18.842], [6.04, 5.584, 21.711], [4.621, 0.396, 19.899], [4.375, 5.527, 17.812], [6.812, 2.543, 18.897], [6.217, 7.287, 16.102], [0.953, 5.366, 18.147], [0.791, 9.082, 21.712], [4.65, 7.262, 19.875], [0.789, 5.585, 21.717], [0.66, 0.505, 17.955], [2.085, 3.917, 19.918], [2.263, 2.085, 23.096], [5.818, 0.511, 18.268], [8.805, 3.833, 23.472], [8.766, 2.09, 21.508], [7.42, 0.193, 19.508], [9.978, 0.392, 19.818], [3.519, 2.092, 21.512], [2.164, 0.367, 19.441], [10.176, 3.834, 22.001], [3.136, 2.213, 19.414], [9.667, 2.827, 15.409], [0.752, 7.463, 17.784], [8.603, 2.022, 19.454], [6.041, 9.083, 21.709], [9.875, 9.172, 17.73], [9.145, 1.409, 17.538], [3.517, 9.082, 21.515], [3.554, 3.834, 23.47], [8.763, 5.583, 21.516], [2.262, 5.583, 23.1], [3.288, 9.17, 19.345], [9.456, 6.635, 17.048], [8.756, 9.14, 19.444], [2.262, 9.083, 23.099], [1.899, 9.522, 15.297], [8.805, 0.337, 23.462], [8.803, 7.334, 23.474], [7.511, 9.083, 23.097], [9.915, 7.321, 19.692], [10.179, 0.335, 21.995], [6.364, 3.833, 23.522], [3.514, 5.583, 21.514], [7.513, 2.085, 23.092], [3.554, 7.333, 23.469], [4.929, 0.335, 21.998], [6.366, 0.336, 23.522], [1.114, 3.833, 23.528], [3.152, 5.55, 19.457], [7.511, 5.583, 23.099], [0.787, 0.648, 15.917], [5.743, 3.853, 17.746], [1.116, 0.335, 23.522], [1.113, 7.336, 23.532], [6.363, 7.335, 23.524], [7.082, 10.277, 16.784], [7.464, 7.958, 18.547], [7.196, 2.448, 16.353], [4.925, 3.834, 21.997], [8.765, 9.08, 21.514], [4.605, 3.866, 19.738], [2.193, 7.409, 19.269], [0.791, 2.086, 21.709], [4.926, 7.332, 21.998], [1.913, 9.289, 17.535], [5.693, 7.15, 18.128], [5.976, 6.782, 13.477], [9.838, 3.8, 19.793], [7.831, 1.054, 16.612], [4.488, 2.094, 17.791], [4.684, 0.279, 13.292], [1.285, 2.42, 18.227], [8.128, 8.386, 16.245], [8.849, 2.804, 16.723], [0.853, 3.852, 18.907], [8.992, 8.813, 14.512], [4.838, 9.136, 18.038], [8.979, 4.121, 17.468], [6.04, 4.797, 15.592], [0.89, 9.459, 13.642], [7.414, 3.525, 14.417], [10.264, 1.463, 14.946], [1.608, 7.408, 15.705], [6.905, 5.413, 18.57], [10.334, 4.847, 15.802], [5.696, 9.201, 12.603]]}, "structure_after_r2SCAN": {"cell_angstrom": [10.5, 10.5, 29.0], "elements": "Si Si O O Si O O Si O Si Si Si O O O O Si Si O O O O Si O O O O O Si O Si O O O O O Si O Si O Si O O O O O O O O O Si O Si Si Si Si O Si O O O O O Si Si O O O O O O Si O Hf O Hf O O O O O O O O O Hf O Hf Hf O O O O O O Hf Hf O Hf Hf O O O O O O Hf Hf O Hf Hf Hf O O Hf O Hf O O Hf O Hf O O Hf Hf O Hf O O O O O O Hf O O O O Hf O Hf O O Be O Tm O Tm Be Be O O O O O Tm Be O O Tm O", "tags": "011000010001101000101101010110100101011010111000000101110001111011010101222121111121211212211212111121122221112122212222222212112221112211221111111111111111111111", "positions_angstrom": [[4.136, 7.156, 6.668], [5.956, 7.788, 11.971], [7.477, 2.469, 11.162], [8.192, 3.64, 8.986], [0.783, 10.255, 6.32], [3.46, 0.611, 9.352], [5.888, 6.121, 8.886], [2.364, 6.419, 14.478], [10.328, 5.417, 8.264], [1.398, 2.364, 6.813], [1.23, 7.497, 6.239], [5.474, 6.412, 14.75], [7.364, 7.635, 11.181], [1.045, 3.868, 6.389], [2.426, 2.748, 10.245], [9.166, 0.664, 9.185], [3.33, 0.616, 7.744], [4.938, 7.411, 9.283], [1.811, 5.003, 14.918], [4.761, 0.127, 7.205], [6.357, 4.419, 12.515], [3.9, 6.678, 14.893], [5.347, 4.935, 7.864], [3.159, 0.794, 11.99], [4.253, 4.158, 8.773], [3.613, 10.178, 14.835], [7.31, 9.97, 7.421], [1.29, 6.515, 10.269], [8.929, 7.996, 11.115], [4.71, 5.647, 6.548], [8.626, 3.38, 10.49], [0.608, 2.029, 8.194], [0.932, 1.259, 5.684], [1.052, 0.551, 10.374], [3.703, 7.352, 8.226], [3.197, 4.996, 11.158], [5.804, 9.42, 7.489], [4.865, 2.885, 10.925], [9.663, 5.468, 12.421], [8.168, 1.87, 7.039], [-0.002, 1.465, 9.583], [9.794, 10.191, 6.916], [9.567, 1.0, 13.44], [6.046, 2.054, 13.256], [2.259, 6.767, 12.889], [0.265, 6.257, 5.795], [1.03, 7.616, 7.868], [5.348, 8.243, 6.421], [2.071, 10.156, 7.338], [5.714, 8.797, 8.993], [7.937, 3.423, 7.412], [10.058, 2.667, 10.561], [8.584, 0.428, 7.663], [2.554, 1.14, 10.579], [3.683, 3.75, 10.234], [1.869, 5.803, 11.605], [6.418, 3.913, 7.236], [10.377, 4.962, 6.702], [2.784, 7.264, 5.811], [4.766, 7.377, 10.904], [9.246, 9.496, 11.633], [8.756, 4.77, 11.299], [9.712, 7.051, 12.183], [0.256, 6.779, 9.033], [6.12, 2.979, 11.897], [0.675, 4.887, 12.25], [2.973, 2.084, 7.115], [9.508, 7.632, 9.635], [0.846, 8.879, 5.468], [9.071, 5.236, 13.925], [8.918, 4.305, 6.458], [9.806, 9.938, 13.098], [3.408, 0.584, 23.057], [10.027, 7.582, 21.593], [5.894, 2.333, 21.293], [8.74, 5.791, 18.529], [5.891, 5.832, 21.3], [4.506, 0.651, 19.477], [4.251, 5.78, 17.476], [6.69, 2.766, 18.536], [6.176, 7.442, 15.84], [0.966, 5.57, 17.82], [0.642, 9.33, 21.301], [4.491, 7.523, 19.503], [0.64, 5.833, 21.306], [0.562, 0.716, 17.563], [1.972, 4.105, 19.586], [2.114, 2.333, 22.685], [5.73, 0.748, 17.841], [8.656, 4.081, 23.062], [8.617, 2.338, 21.098], [7.307, 0.436, 19.097], [9.86, 0.641, 19.429], [3.37, 2.339, 21.101], [2.05, 0.599, 19.05], [10.027, 4.082, 21.59], [3.017, 2.428, 19.008], [9.637, 2.985, 15.114], [0.643, 7.674, 17.486], [8.516, 2.307, 19.008], [5.892, 9.331, 21.298], [9.772, 9.356, 17.357], [9.056, 1.526, 17.149], [3.368, 9.33, 21.104], [3.405, 4.082, 23.06], [8.614, 5.831, 21.105], [2.113, 5.831, 22.69], [3.185, 9.402, 18.941], [9.368, 6.749, 16.768], [8.628, 9.4, 19.049], [2.113, 9.331, 22.688], [1.828, 9.656, 14.974], [8.656, 0.585, 23.052], [8.654, 7.582, 23.063], [7.362, 9.33, 22.686], [9.803, 7.549, 19.344], [10.03, 0.582, 21.585], [6.215, 4.081, 23.111], [3.365, 5.831, 21.103], [7.364, 2.333, 22.682], [3.405, 7.581, 23.058], [4.78, 0.583, 21.587], [6.217, 0.584, 23.111], [0.965, 4.08, 23.117], [2.959, 5.774, 19.054], [7.362, 5.831, 22.688], [0.771, 0.839, 15.55], [5.575, 4.079, 17.425], [0.967, 0.583, 23.111], [0.964, 7.584, 23.121], [6.214, 7.583, 23.114], [7.008, 10.387, 16.418], [7.392, 8.101, 18.241], [7.15, 2.528, 15.99], [4.776, 4.082, 21.586], [8.616, 9.328, 21.103], [4.469, 4.09, 19.344], [2.054, 7.653, 18.963], [0.642, 2.334, 21.298], [4.777, 7.58, 21.587], [1.802, 9.472, 17.204], [5.584, 7.376, 17.811], [6.005, 6.805, 13.305], [9.763, 4.063, 19.458], [7.779, 1.141, 16.182], [4.368, 2.323, 17.38], [4.732, 0.359, 13.196], [1.139, 2.658, 17.843], [8.096, 8.505, 15.904], [8.74, 2.93, 16.371], [0.751, 4.064, 18.588], [9.05, 9.081, 14.268], [4.757, 9.356, 17.674], [8.845, 4.202, 17.243], [5.917, 4.934, 15.396], [0.9, 9.611, 13.281], [7.369, 3.748, 14.164], [10.259, 1.661, 14.584], [1.496, 7.535, 15.45], [6.763, 5.612, 18.261], [10.382, 4.932, 15.64], [5.765, 9.251, 12.543]]}, "notes_on_the_results": {"known_limit": "Where our DFT code holds a lanthanide's 4f shell in the core, it uses pslibrary's PAW files with an added f projector. That projector was set by agreement with VASP, so a repeat in VASP isn't wholly independent. "}, "run_times": ["melt and quench of 2 cells with the learned potential PET-MAD, 64 runs (162 atoms): 2,083 to 5,245 s each on 4 vCPUs (AMD EPYC, Intel Xeon).", "r²SCAN relaxation in our DFT code, 128 runs (162 atoms): 116 to 1,040 s each on 16 vCPUs (AMD EPYC, Intel Xeon).", "HSE06 single point in our DFT code, 4 runs (162 atoms): 441 to 1,067 s each on 16 vCPUs (AMD EPYC, Intel Xeon)."]}